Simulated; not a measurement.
{"formula": "AgTe3", "space_group": "Im-3m", "property": "surface energy and work function", "of": {"face": "(2 1 1)", "termination": "half a plane of Te, with AgTe at 1.24 Å beneath it as cut"}, "method": {"name": "r²SCAN+rVV10 on a slab", "program": "dft", "known_error": "In our r²SCAN tests, work functions were 0.2 eV too low on average and up to 0.7 (37 faces of 16 crystals), and five elements' mean surface energies within 21% of measurement; compounds' are untested."}, "notes": ["The surface stress is rough: in our test on one face of a metal, it went from 0.8 to 1.9 N/m with the mesh and the thickness.", "The cut leaves half of one plane on each side, and a face that ends in a whole plane can have very different values.", "The cut breaks 8.9 Ag–Te (3.04 Å) and 8.9 Te–Te (3.04 Å) bonds per nm², for the two new faces together.", "The slab is bare and stoichiometric. A learned potential (PET-OMat) chose its cut and starting positions, from which r²SCAN+rVV10 relaxed it, with its middle held. A reconstruction may have been missed, and no other thickness was tried.", "The values leave out spin–orbit coupling.", "The remaining notes are on the crystal's structure and ground state.", "The measured crystal that matches it was made under high pressure, and may be only metastable at normal pressure."], "values": {"surface_energy_J_per_m2": 0.42, "work_function_eV": 4.81, "tensile_surface_stress_averaged_over_directions_N_per_m": 0.5, "outer_atoms_move_out_from_slab_middle_A": {"Te": -0.26}}, "structure": {"cell": {"a": 6.074}, "sites": [["Ag", "2a", 0, 0, 0], ["Te", "6b", 0, 0.5, 0.5]], "relaxed_in": "r²SCAN+rVV10", "starting_structure": "a measured one from the Crystallography Open Database", "slab": {"atoms": 48, "thickness_A": 14.9, "surface_cell": {"a": 8.59, "b": 10.52, "gamma": 90.0}}}, "ground_state": {"method": "r²SCAN+rVV10", "program": "dft", "energy_above_hull_meV_per_atom": 11, "magnetic_order": "none"}, "notes_on_the_results": {"notes": ["Another cut of this face gives 0.41 J/m², as the mean of its two sides.", "The remaining notes are on the crystal's structure and ground state.", "The crystal's relaxation began in space group R3m with 4 atoms in the primitive cell, and ended within 0.03 Å of the higher symmetry of space group Im-3m."]}, "run_times": {"this_property": ["The learned potential PET-OMat, first guess at the structure, which DFT may not use (4 atoms): 9 s on 4 vCPUs (AMD EPYC).", "The learned potential PET-OMat, screening and relaxations of candidate slabs, 3 runs (at most 112 atoms): from 39 s (1 face) to 1.9 min (9 faces) on 16 vCPUs, summing to 3.3 min.", "r²SCAN+rVV10 relaxation in a fixed cell, 5 runs (cell with vacuum): from 29 s (16 atoms, 49 k-points, 5 steps) to 3.6 min (48 atoms, 20 k-points, 6 steps) on 16 vCPUs (AMD EPYC), summing to 8.6 min.", "r²SCAN+rVV10 single point, 8 runs: from 26 s (4 atoms, 2,079 k-points) to 2.2 min (48 atoms, 42 k-points, cell with vacuum) on 16 vCPUs (AMD EPYC), summing to 8.4 min.", "r²SCAN+rVV10 single point, 2 runs (4 atoms): 54 s (1,782 k-points) and 57 s (1,936 k-points) on 4 vCPUs (AMD EPYC).", "Together these used 5.5 vCPU-hours.", "These runs were for 5 cuts of its faces together."]}}